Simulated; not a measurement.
{"formula": "Cr2Al", "space_group": "P-3m1", "property": "magnetic moments under pressure", "method": {"name": "r²SCAN, from cells of slightly less and more volume with the shape and atoms relaxed, at 0 K", "program": "dft", "known_error": "In our tests of r²SCAN on three strongly magnetic metals, the net moment's fall with pressure was within 12% of the measured one in two of them, but three times too small in YFe₂, and in 29 crystals whose d ln m/d ln V was 1 or more, another meta-GGA found no magnetic order in half, and typically differed by a factor of two in the rest."}, "notes": ["r²SCAN can give V, Cr or Mn moments that are too large, or that the real metal lacks, and may then make it far too soft. In one test, on ten metals in which a third or more of the atoms were of those elements and had at least 1 μB, three bulk moduli were 24 to 43% below the measured ones, and the rest within 18%.", "The remaining notes are on the crystal's structure and ground state.", "r²SCAN puts the magnetic metals Cr, Fe and Co too low in energy beside many of their compounds, so one that has been made can seem unstable, most of all where that element is among its competing phases.", "r²SCAN can give a metal moments that are too large, or that the real one lacks, and can choose the wrong order.", "r²SCAN's large moments on Cr made several metals' volumes over 5% too large in our tests."], "values": {"log_moment_slope_with_log_volume": 1.57, "hydrostatic_bulk_modulus_GPa": 108}, "structure": {"cell": {"a": 4.226, "c": 2.61}, "sites": [["Cr", "2d", "1/3", "2/3", 0.3706], ["Al", "1a", 0, 0, 0]], "relaxed_in": "r²SCAN", "starting_structure": "a calculated one from the Alexandria database"}, "ground_state": {"method": "r²SCAN", "program": "dft", "energy_above_hull_meV_per_atom": 8, "magnetic_order": "antiferromagnetic"}, "notes_on_the_results": {"notes": ["With 2% less and more volume (steps of 0.02 in ln V), and the shape and atoms relaxed, in the same magnetic order, the pressure changes by +2.27 and −2.05 GPa, which is a bulk modulus of 108 GPa. Each 1% of volume changes a by 0.33% and c by 0.34%.", "The integral of the spin density's size, which is 1.91 μB per atom, changes by −3.18% when squeezed and by +3.09% when stretched, so d ln m/d ln V is 1.57."]}, "run_times": {"this_property": ["r²SCAN relaxation in a fixed cell, 5 runs (6 atoms, 1,152 k-points, spin-polarised): from 7 s (3 steps) to 12 s (2 steps) on 16 vCPUs (Intel Xeon), summing to 42 s."]}}